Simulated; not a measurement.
{"formula": "AgInP2O7", "space_group": "P2_1/c", "property": "surface energy and band edges", "of": {"face": "(0 0 1)", "termination": "half a plane of O, with half a plane of O at 0.17 Å, P at 1.49 Å, P at 1.61 Å, O at 1.72 Å, O at 1.95 Å, half a plane of O at 2.11 Å, half a plane of O at 2.34 Å, O at 2.55 Å, Ag at 2.88 Å, 2 In at 3.43 Å, Ag at 3.98 Å, O at 4.31 Å, 2 O at 4.55 Å, 2 O at 4.74 Å, O at 4.91 Å, O at 5.14 Å, P at 5.24 Å, P at 5.37 Å, P at 6.06 Å, P at 6.19 Å, O at 6.29 Å, O at 6.52 Å, 2 O at 6.69 Å, 2 O at 6.88 Å and O at 7.12 Å beneath it as cut"}, "method": {"name": "r²SCAN on a slab, with HSE06 for the band edges that are marked so", "program": "dft", "known_error": "In our tests on ten faces, ionisation energies were on average 0.4 eV off in HSE06 and 0.8 in r²SCAN, and up to 1.1 and 1.7 too low (MgO), and seven faces' affinities 0.3 and 0.4 eV off on average, and up to 0.9 and 1.2; the surface energy is untested."}, "notes": ["The band edges are the crystal's own, and leave out the face's states in the gap.", "The cut isn't flat, but goes round some atoms.", "The cut breaks 6.4 In–O (2.12 to 2.15 Å) bonds per nm², besides 6.4 Ag–O (2.72 to 2.82 Å) contacts, for the two new faces together.", "The slab is bare and stoichiometric. A learned potential (PET-OMat) chose its cut and starting positions, from which r²SCAN relaxed it, with its middle held. A reconstruction may have been missed.", "The remaining notes are on the crystal's structure and ground state.", "r²SCAN puts Cu's and Ag's filled d levels too high, so such a compound's gap is typically 0.8 to 1.5 eV too narrow, and can close."], "structure": {"cell": {"a": 7.504, "b": 8.302, "c": 9.859, "beta": 111.93}, "sites": [["Ag", "4e", 0.2021, 0.0293, 0.1895], ["In", "4e", 0.2453, 0.0041, 0.7461], ["P", "4e", 0.1769, 0.7114, 0.9484], ["P", "4e", 0.4216, 0.2476, 0.0376], ["O", "4e", 0.0439, 0.5889, 0.8465], ["O", "4e", 0.1347, 0.6145, 0.3939], ["O", "4e", 0.1941, 0.7032, 0.1065], ["O", "4e", 0.3251, 0.2156, 0.8751], ["O", "4e", 0.309, 0.1334, 0.5877], ["O", "4e", 0.3785, 0.6627, 0.9368], ["O", "4e", 0.471, 0.0936, 0.1305]], "relaxed_in": "r²SCAN", "starting_structure": "a measured one from the Crystallography Open Database", "slab": {"atoms": 132, "thickness_A": 27.4, "surface_cell": {"a": 7.5, "b": 8.3, "gamma": 90.0}}}, "values": {"surface_energy_J_per_m2": 1.06, "ionisation_energy_eV": 10.07, "electron_affinity_eV": 6.94, "ionisation_energy_hse06_eV": 11.14, "electron_affinity_hse06_eV": 6.65, "gap_at_face_eV": 2.02, "filled_surface_states_above_valence_top_eV": 1.11, "tensile_surface_stress_averaged_over_directions_N_per_m": 0.1, "outer_atoms_move_out_from_slab_middle_A": {"O": -0.03}}, "ground_state": {"method": "r²SCAN", "program": "dft", "energy_above_hull_meV_per_atom": 0, "magnetic_order": "none"}, "notes_on_the_results": {"notes": ["Another cut of this face gives 1.07 J/m²."]}, "run_times": {"this_property": ["The learned potential PET-OMat, first guess at the structure, which DFT may not use (44 atoms): 14 s on 4 vCPUs (AMD EPYC).", "The learned potential PET-OMat, screening and relaxations of candidate slabs, 4 runs: from 3.7 min (at most 128 atoms, 1 face) to 18 min (at most 200 atoms, 7 faces) on 16 vCPUs, summing to 35 min.", "r²SCAN relaxation in a fixed cell, 8 runs (cell with vacuum): from 43 s (88 atoms, 4 k-points, 8 steps) to 1.9 min (132 atoms, 6 k-points, 9 steps) on 16 vCPUs (AMD EPYC), summing to 10 min.", "r²SCAN single point, 15 runs: from 9 s (44 atoms, 3×3×3 k-mesh) to 64 s (88 atoms, 6 k-points, cell with vacuum) on 16 vCPUs (AMD EPYC), summing to 8.4 min.", "r²SCAN single point with band energies, 5 runs: from 10 s (44 atoms, 20 k-points, bands at 1 k-point) to 2.5 min (132 atoms, 9 k-points, bands at 20 k-points, cell with vacuum) on 16 vCPUs (AMD EPYC), summing to 8.9 min.", "r²SCAN single point with band energies (44 atoms, 12 k-points, bands at 1 k-point): 24 s on 4 vCPUs (AMD EPYC).", "HSE06 single point, 5 runs: from 23 s (44 atoms, 12 k-points) to 3.6 min (88 atoms, 4 k-points, cell with vacuum) on 16 vCPUs (AMD EPYC), summing to 11 min.", "Together these used 20 vCPU-hours.", "These runs were for 4 cuts of its faces together."]}}